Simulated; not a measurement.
{"formula": "CsSiF5", "space_group": "Imm2", "property": "effective masses", "method": {"name": "r²SCAN without spin–orbit coupling or phonons, as the bare bands' conductivity masses, averaged over each edge's carriers at 300 K", "program": "The DFT code and BoltzTraP2 26.3.1", "known_error": "We have no test on bands as narrow as its holes', whose masses depend strongly on the functional, and whose real carriers often hop as small polarons, while in our tests the electrons' masses of 12 semiconductors were 8% off HSE06's."}, "notes": ["A carrier's mass is the harmonic mean over directions.", "The distance to the next band is the least at one k-point, among the states within 0.1 eV of the edge.", "Values are capped at 50 mₑ. A heavier mass is only rough, and the interpolation's noise can make it far too light.", "The remaining notes are on the crystal's structure and ground state.", "The gap of a halide in r²SCAN is typically 25 to 35% too narrow, by our tests."], "structure": {"cell": {"a": 6.582, "b": 9.123, "c": 5.145}, "sites": [["Cs", "2a", 0, 0, 0], ["Si", "2b", 0, 0.5, 0.1037], ["F", "2b", 0, 0.5, 0.418], ["F", "4c", 0.2738, 0, 0.4747], ["F", "4d", 0, 0.3182, 0.0902]], "relaxed_in": "r²SCAN", "starting_structure": "a calculated one from the Alexandria database"}, "values": {"electron_mass_mₑ": 0.61, "electron_masses_by_direction_mₑ": {"along a": 0.59, "along c": 0.59, "along b": 0.65}, "electron_density_of_states_mass_mₑ": 0.6, "effective_density_of_conduction_states_at_300_K_per_cm3": 1.2e+19, "conduction_bottom_at": "Γ", "distance_to_the_next_conduction_band_eV": 2.42, "hole_mass_mₑ": "over 50", "hole_masses_by_direction_mₑ": {"along b": "over 50", "along a": "over 50", "along c": "over 50"}, "hole_density_of_states_mass_mₑ": 46, "effective_density_of_valence_states_at_300_K_per_cm3": 7.8e+21, "valence_top_at": "Γ", "distance_to_the_next_valence_band_eV": 0.24}, "ground_state": {"method": "r²SCAN", "program": "dft", "energy_above_hull_meV_per_atom": 51, "magnetic_order": "none"}, "notes_on_the_results": {"notes": ["Holes, whose edge lies at Γ: 190 mₑ along b, 410 along a and 1000 along c, with a harmonic mean of 350. Their density-of-states mass, with all bands and valleys, is 46.0 mₑ. At the edge's own wavevector, the next band lies 0.29 eV lower. Among the states within 0.1 eV of the edge, that vertical distance falls to about 0.24 eV."]}, "run_times": {"this_property": ["r²SCAN single point with band energies, 4 runs (7 atoms, 72 k-points): from 6 s (bands at 72 k-points) to 16 s (bands at 67 k-points) on 4 vCPUs, summing to 45 s.", "r²SCAN single point with band energies, 2 runs (7 atoms, 72 k-points, bands at 320 k-points): 11 to 16 s each on 16 vCPUs (Intel Xeon).", "BoltzTraP2, band interpolation and Boltzmann transport (7 atoms, 3 bands, 172 irreducible k-points): 5 s on 4 vCPUs (AMD EPYC).", "Together these used 11 vCPU-minutes."]}}